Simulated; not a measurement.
{"formula": "MgMnS2", "space_group": "R3m", "property": "altermagnetism and spin splitting", "method": {"name": "r²SCAN", "program": "dft", "known_error": "Its classing of a given order agreed with a second analysis for all 137 antiferromagnets in our tests, so it is as sure as the calculated order and structure."}, "notes": ["These values belong to the calculated collinear order, which may well not be the real one, and another order would have others.", "The remaining notes are on the crystal's structure and ground state.", "r²SCAN can choose the wrong magnetic order, or give one to a crystal that really has none."], "caution": "The crystal's structure or ground state is in some doubt; see the notes after the results.", "structure": {"cell": {"a": 3.968, "c": 19.458}, "sites": [["Mg", "3a", 0, 0, 0], ["Mn", "3a", 0, 0, 0.5], ["S", "3a", 0, 0, 0.3757], ["S", "3a", 0, 0, 0.8737]], "relaxed_in": "r²SCAN", "starting_structure": "a calculated one from the Alexandria database"}, "values": {"is_altermagnet": false, "largest_spin_moment_within_a_sphere_μB": 4.18}, "ground_state": {"method": "r²SCAN", "program": "dft", "energy_above_hull_meV_per_atom": 27, "magnetic_order": "antiferromagnetic"}, "notes_on_the_results": {"notes": ["In the calculated order, spins are opposed in 2/3 of the Mn–Mn pairs at 3.97 Å. The real crystal's pattern can be another.", "It isn't an altermagnet, since a translation takes one spin's atoms to the other's, which makes the two spins' bands the same at every k-point. None of the orders that were searched is one.", "The remaining notes are on the crystal's structure and ground state.", "A non-collinear magnetic order, of which none was calculated, is likely to be lower.", "In its magnetic order, a distortion shifts atoms by up to 0.02 Å, which is averaged out in the structure that is given.", "Without a U, the gap in r²SCAN of a compound with moments on an open d shell can be several times too narrow."]}}